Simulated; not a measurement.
{"formula": "CdGeN2", "space_group": "I-42d", "property": "point defect", "of": {"defect": "C on N's site"}, "method": {"name": "r²SCAN supercell at one k-point, searched from several starting structures in PBEsol, relaxed in VASP, given its energies by single points in our DFT code, corrected for its size, and set against HSE06's band edges", "program": "VASP 6.6.1 for the supercells' structures, with our DFT code for their energies, our DFT code for the band edges and the permittivity, and pydefect 0.10.1 for the correction", "known_error": "Twenty-four acceptors' levels were 0.26 eV from measured ones on average, and mostly too deep; formation energies were 0.5 eV off for Schottky and Frenkel pairs, nearly all in halides, and a like calculation of neutral oxygen vacancies was 0.8 eV off. All those tests but the oxygen vacancies' had VASP's energies for the supercells, and not our DFT code's. The cells weren't relaxed again in our DFT code, which would usually change the energies only slightly. A capture's relaxation and emission peak are more sensitive to that."}, "notes": ["Charges from +3 to −1 were calculated, in a supercell of 64 atoms whose images lie 9.8 Å apart. There, at one mean-value k-point, away from Γ, VASP relaxed 16 defect structures with PBEsol, and then, with r²SCAN, the best at each charge that the defect held. A relaxation stops, often at its first step in the second functional, once it is predicted to gain under 4 meV more in the first or 8 meV in the second, and that gain is counted. One that runs out of steps may have up to 50 meV left. The size correction (after Kumagai and Oba) uses a static permittivity of 11.3 to 12.5 by axis.", "The remaining notes are on the crystal's structure and ground state.", "The gap in r²SCAN is typically 20 to 30% too narrow, by our tests."], "caution": "Some of these results are doubtful; see the notes after them.", "structure": {"cell": {"a": 4.92, "c": 8.624}, "sites": [["Cd", "4a", 0, 0, 0], ["Ge", "4b", 0, 0, 0.5], ["N", "8d", 0.3186, 0.25, 0.125]], "relaxed_in": "r²SCAN", "starting_structure": "a calculated one from the Materials Project"}, "values": {"host_band_gap_eV": 2.02, "stable_charges": null, "transition_levels": [{"charges": "+3/+2", "above_valence_band_eV": null, "below_conduction_band_eV": null}, {"charges": "+2/+1", "above_valence_band_eV": null, "below_conduction_band_eV": null}, {"charges": "+1/0", "above_valence_band_eV": null, "below_conduction_band_eV": null}, {"charges": "0/-1", "above_valence_band_eV": 1.47, "below_conduction_band_eV": 0.55}], "formation_energy_with_fermi_level_at_valence_band_top_eV": {"+3": null, "+2": null, "+1": null, "0": 3.06, "-1": 4.53}, "formation_energy_with_fermi_level_in_mid_gap_eV": 3.06, "growth_for_these_energies": {"chemical_potentials_from_elements_at_0_K_eV": {"C": -0.08, "N": 0.0}, "in_equilibrium_with": ["elemental Cd", "solid Ge₃N₄ from the Materials Project", "solid CdCN₂ from the Materials Project"]}, "unpaired_electrons": {"+3": null, "+2": null, "+1": 0, "0": 1, "-1": 0}, "capture_of_a_carrier": {"charge_before": -1, "captures": "hole", "zero_phonon_line_eV": 1.47, "relaxation_energy_eV": 0.36, "mean_phonon_energy_meV": 53, "huang_rhys_factor": null, "classical_barrier_to_nonradiative_capture_eV": null, "emission_peak_if_radiative_eV": 1.11, "emission_width_at_300_K_eV": 0.37}}, "ground_state": {"method": "r²SCAN", "program": "our DFT code", "energy_above_hull_meV_per_atom": 10, "magnetic_order": "none"}, "notes_on_the_results": {"notes": ["Aligned by the mean electrostatic potential, HSE06's valence-band top lies 0.55 eV below r²SCAN's, and its conduction-band bottom 0.21 eV above r²SCAN's, whose gap is 1.27 eV with the supercell's settings. Unless it is said below, a deep level stays put while those edges move, so its depth changes by that edge's shift.", "The formation energies and levels are from single points in our DFT code with r²SCAN, at the same k-point, on the structures that VASP relaxed: the perfect cell's and the defect's at charges of +3, +2, +1, 0 and −1, and also as the trapped hole distorts it. The elements' energies are our DFT code's too, as the chemical potentials are. The structures, the spins, the orbitals that decide which states count and the relaxation that follows a capture are VASP's. So are r²SCAN's own gap and band edges above.", "At a charge of −1, it has 2 Ge at 1.88 Å and 2 Cd at 2.19 Å, where N had 2 Ge at 1.86 Å and 2 Cd at 2.27 Å. At a charge of 0, with one unpaired electron and 50% of the atoms' spin on one C, it has 2 Ge at 1.92 Å and 2 Cd at 2.26 Å, where N had 2 Ge at 1.86 Å and 2 Cd at 2.27 Å. At a charge of +2, with one unpaired electron and 42% of the atoms' spin on one C and one N, it has 1 N at 1.24 Å and 1 Ge at 1.97 Å, where N had 2 Ge at 1.86 Å and 2 Cd at 2.27 Å (of which 2 Cd are now 2.51 to 2.92 Å away and 1 Ge is now 3.70 Å away), and lies 1.9 Å off the site, and one Ge atom has moved 0.8 Å off its site. At a charge of +3, it has 1 N at 1.29 Å, 1 Ge at 1.97 Å and 2 Cd at 2.34 to 2.42 Å, where N had 2 Ge at 1.86 Å and 2 Cd at 2.27 Å (of which 1 Ge is now 3.66 Å away), and lies 1.4 Å off the site.", "By these energies the crystal can't form from N₂ at 1000 K and 1 bar (−1.03 eV for N), so the growth that needs the least of that gas is taken, whether or not it is the best.", "At a charge of −1 the defect can capture a hole from the valence-band top, which frees 1.47 eV. The atoms then move, by 1.6 amu^½ Å in mass-weighted distance, and give 0.36 eV to phonons, so the emission peaks at 1.11 eV. Of that relaxation, 0.14 eV is the correction for the cell's size, mostly for the ions' polarisation beyond it. The motion and its forces are only those within the cell. By the forces that set off that motion, the phonons' mean energy is 53 meV. That makes the band 0.32 eV wide at half its height in the cold, and 0.37 eV at 300 K. The classical barrier to capture and the Huang–Rhys factor are too sensitive to the small forces that were left on the initial structure to be given. Any error in HSE06's gap passes into these energies. Stiff modes rule the phonons' mean energy, so a Huang–Rhys factor made from it would be a lower bound. In our tests in GaN, this method's emission peaks were 0.15 to 0.9 eV too low.", "The closed shell at a charge of +1 came out unstable beside a stable open one, from whose structure it wasn't started. So a lower form or spin of it may have been missed, and its energy and levels aren't settled.", "These numbers aren't settled, and are only for information. With the Fermi level at the valence-band top, the formation energy came out at 3.66 eV at a charge of +1.", "Its structure at a charge of +1 isn't described here, and may differ by bonds that are broken or made. Only the nearest neighbours are listed, so longer bonds may be left out.", "With two or more holes, this defect may have a lower structure than the search found, since the atoms around it can then bond or move in more ways than were tried. So the values that this is likeliest to change aren't given, and the others are for the structures that were found.", "The remaining notes are on the crystal's structure and ground state.", "The crystal lies 10 meV per atom above another structure of this formula, one from the Materials Project in space group Pna2_1."]}, "run_times": {"this_property": ["Our DFT code, r²SCAN single point (8 atoms, 5×5×5 k-mesh): 8 s on 4 vCPUs (AMD EPYC).", "Our DFT code, HSE06 single point with band energies (8 atoms, 128 k-points, bands at 1 k-point): 18 s on 16 vCPUs (AMD EPYC).", "Our DFT code, r²SCAN single point with band energies (8 atoms, 6×6×6 k-mesh, bands at 4 k-points): 10 s on 4 vCPUs (AMD EPYC).", "Our DFT code, r²SCAN DFPT Γ-point phonons, permittivity and Born charges with their ground state (8 atoms, 200 k-points, 600-point k-mesh for the density and further k-points of its own for the field's response): 42 s on 16 vCPUs (AMD EPYC).", "pydefect, finite-size charge corrections, 24 runs: 2 to 3 s each on 4 vCPUs (AMD EPYC), summing to 59 s.", "Our DFT code, r²SCAN single point, 7 runs (64 atoms, 1 k-point): from 30 s (charged cell) to 2.1 min (spin-polarised) on 4 vCPUs (Intel Xeon), summing to 7.8 min.", "Our DFT code, r²SCAN single point with band energies (8 atoms, 6×6×6 k-mesh, bands at 18 k-points): 29 s on 4 vCPUs (Intel Xeon).", "Its runs, timed or not, include those on the perfect crystal, and any on an element, but not those behind its hull of competing phases."]}}